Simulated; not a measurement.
{"material": "NiSi₂ on AlN(0001)", "family": "contacts to nitride semiconductors", "design": {"semiconductor": "AlN", "face": "(0001)", "contact": "NiSi2"}, "name": "NiSi₂ on AlN(0001)", "semiconductor": "AlN", "semiconductor_face": "(0001)", "contact": "NiSi2", "contact_structure": "fluorite type", "contact_space_group": "Fm-3m", "spin": "none, so any magnetic order is left out", "terminating_element": null, "segregated_element": null, "method": "Periodic cells of alternating semiconductor and contact, each with two interfaces and its own orientation of the contact, which takes the strain. The learned potential PET-MAD chose each cell's endings and arrangement. Our DFT code then relaxed all but the semiconductor's middle in r²SCAN (PAW, 480 eV). A barrier joins r²SCAN's Fermi level to the bulk's HSE06 band edges through the electrostatic potential in that middle, with spin–orbit coupling in the valence edge. It is the named face's, and the interface energy is the mean of that face's and the opposite one's. The interface energy is against the bulk semiconductor and the strained contact, whose strain energy is the learned potential's, at the chemical potentials given, which are in the middle of any range that is left free, and against the pure element for any added atoms. That with no reservoir has each cell at the potentials that favour it least, of those that the two crystals allow. A relaxation has settled once its forces are under 0.12 eV/Å and the next step promises under 0.03 eV, or once they are under 0.35 eV/Å and two steps have gained under 0.03 eV.", "check_against_measurements": {"summary": "This method failed its comparison with measurements on such contacts. Against published electron barriers of 13 contacts on GaN and AlN, it was 1.16 eV off (root mean square), though studies of n-type and p-type layers differ by more than that among themselves. Within one study, the difference between two contacts was 1.00 eV off, which is worse than the 0.42 eV of predicting none. AlGaN₂, BN, most compounds and interface energies are unchecked. That comparison came before the search was made to favour stoichiometric faces, and a rerun of most of its cases was still worse than predicting none. The calculated gaps of GaN and AlN are 3.15 and 5.61 eV, against a measured 3.43 (Liu et al., MRS Proceedings) and 6.02 (Physical Review B 82, 075208, 2010). So these values are this method's, and aren't known to be a real contact's.", "properties": {}}, "notes": ["with one cell, the barrier is that of the arrangement found, and another search could give a different one", "on this polar face the barrier is rough, as the potential's slope in the semiconductor's middle is followed in a straight line to the face", "every interface is clean and at 0 K; the search lets the outer 3 to 4 Å of each crystal mix, which for a reactive metal can take up most or all of the contact, as that may be only 11 Å thick", "the search is short and can miss the lowest arrangement, and the barriers have no image lowering or band bending", "the k-mesh is shifted to leave out the zone's centre, so states at a band's very edge aren't sampled; a negative barrier means that the Fermi level lies in the band, and its size is rough", "VASP supplied the band edges' small steps from the k-mesh to the true extrema, and the spin–orbit shift", "in choosing the cells, any more or less N than a stoichiometric face has was priced at whichever end of the semiconductor's range of chemical potentials favours it least", "the search could add or remove outer atoms, so the element that meets the contact needn't be the one that usually ends this face"], "electron_barrier_eV": 2.05, "hole_barrier_eV": 3.55, "hse06_band_gap_eV": 5.61, "interface_energy_J_per_m2": 1.89, "interface_energy_with_no_reservoir_J_per_m2": 1.94, "values_are": "means over the cells", "cells_without_a_result": 0, "barrier_standard_error_eV": 0.27, "barrier_standard_error_is": "from the 0.27 eV by which such a contact's cells usually scatter", "chemical_potentials_against_the_elements_eV": {"Al": -1.63, "N": -1.63, "Ni": -0.53, "Si": -0.26}, "cells": [{"contact_face": "(100)", "contact_strains_percent": [-0.1, -3.9], "area_angstrom2": 41.8, "formula": "Al45N45Ni14Si29", "electron_barrier_eV": 2.05, "hole_barrier_eV": 3.55, "interface_energy_J_per_m2": 1.89, "rough_electron_barrier_at_the_opposite_face_eV": 1.01, "k_mesh": [6, 4, 1], "largest_force_eV_per_angstrom": 0.06, "relaxation_settled": true, "thickest_mixed_layer_angstrom": 0.0, "contact_atoms": 43, "contact_atoms_over_3.6_angstrom_from_the_semiconductors": 27, "structure_from_the_learned_potential": {"lattice_angstrom": [[0.0, 5.38, 0.0], [-7.765, -2.69, 0.0], [2.799, 1.551, 36.066]], "species": ["Si", "Si", "Si", "Si", "Si", "Si", "Ni", "Ni", "Ni", "Si", "Si", "Si", "Si", "Si", "N", "N", "N", "N", "N", "Al", "Al", "Al", "Al", "Al", "N", "N", "N", "N", "N", "Al", "Al", "Al", "Al", "Al", "N", "N", "N", "N", "N", "Al", "Al", "Al", "Al", "Al", "N", "N", "N", "N", "N", "Al", "Al", "Al", "Al", "Al", "N", "N", "N", "N", "N", "Al", "Al", "Al", "Al", "Al", "N", "N", "N", "N", "N", "Al", "Al", "Al", "Al", "Al", "N", "N", "N", "N", "N", "Al", "Al", "Al", "Al", "Al", "N", "N", "N", "N", "N", "Al", "Al", "Al", "Al", "Al", "N", "N", "N", "N", "N", "Al", "Al", "Al", "Al", "Al", "Ni", "Ni", "Si", "Si", "Si", "Si", "Si", "Si", "Ni", "Ni", "Ni", "Si", "Si", "Si", "Si", "Si", "Si", "Ni", "Ni", "Ni", "Si", "Si", "Si", "Si", "Si", "Si", "Ni", "Ni", "Ni"], "cartesian_positions_angstrom": [[-6.81, 2.745, -14.784], [-6.778, 0.092, -14.791], [-4.254, 2.711, -14.751], [-1.623, 2.773, -14.754], [-4.213, 0.046, -14.742], [-1.63, 0.036, -14.663], [-0.276, 1.489, -13.451], [-2.975, 4.018, -13.377], [-5.543, 1.362, -13.27], [-1.908, 2.378, -12.143], [-7.128, 2.705, -12.137], [-3.347, 0.409, -12.079], [-6.2, -0.364, -12.043], [-4.604, 3.021, -12.043], [-7.691, 2.638, -10.385], [-1.574, 2.664, -10.348], [-3.161, 0.05, -10.285], [-6.247, -0.036, -10.255], [-4.618, 2.732, -10.235], [-1.552, 4.478, -9.777], [-0.03, 1.76, -9.685], [-6.178, 1.765, -9.648], [-3.102, 1.816, -9.605], [-4.666, -0.876, -9.6], [-1.549, 4.484, -7.878], [-0.014, 1.781, -7.82], [-6.206, 1.786, -7.794], [-3.103, 1.798, -7.761], [-4.659, -0.891, -7.756], [-0.008, 5.372, -7.18], [-1.549, 2.701, -7.171], [-3.091, -0.003, -7.16], [-6.224, -0.007, -7.154], [-4.661, 2.69, -7.139], [-6.218, -0.002, -5.284], [-3.098, -0.004, -5.287], [-4.662, 2.687, -5.274], [-0.005, -0.002, -5.302], [-1.549, 2.696, -5.296], [-0.003, 1.791, -4.665], [-4.658, -0.896, -4.664], [-6.217, 1.792, -4.663], [-1.551, 4.483, -4.66], [-3.102, 1.793, -4.666], [0.0, 1.793, -2.781], [-4.659, -0.897, -2.781], [-6.212, 1.793, -2.781], [-1.553, 4.483, -2.781], [-3.106, 1.793, -2.781], [-6.212, 0.0, -2.193], [-3.106, 0.0, -2.193], [-4.659, 2.69, -2.193], [0.0, 0.0, -2.193], [-1.553, 2.69, -2.193], [-6.212, 0.0, -0.294], [-3.106, 0.0, -0.294], [-4.659, 2.69, -0.294], [0.0, 0.0, -0.294], [-1.553, 2.69, -0.294], [0.0, 1.793, 0.294], [-4.659, -0.897, 0.294], [-6.212, 1.793, 0.294], [-1.553, 4.483, 0.294], [-3.106, 1.793, 0.294], [0.0, 1.793, 2.193], [-4.659, -0.897, 2.193], [-6.212, 1.793, 2.193], [-1.553, 4.483, 2.193], [-3.106, 1.793, 2.193], [-6.212, 0.0, 2.781], [-3.106, 0.0, 2.781], [-4.659, 2.69, 2.781], [0.0, 0.0, 2.781], [-1.553, 2.69, 2.781], [-6.213, 0.0, 4.692], [-3.107, 0.001, 4.688], [-4.663, 2.689, 4.693], [0.001, 0.003, 4.693], [-1.55, 2.688, 4.701], [0.007, 1.792, 5.266], [-4.659, -0.895, 5.256], [-6.216, 1.791, 5.26], [-1.554, 4.488, 5.251], [-3.11, 1.792, 5.256], [-1.555, 4.493, 7.168], [-4.653, -0.893, 7.17], [-3.113, 1.797, 7.175], [-6.225, 1.787, 7.184], [-7.749, -0.9, 7.206], [-1.556, 2.7, 7.698], [-4.674, 2.697, 7.721], [-3.108, 0.002, 7.734], [-0.009, 5.369, 7.735], [-6.185, 0.002, 7.751], [-1.539, 2.693, 9.615], [-4.701, 2.686, 9.633], [-3.107, 0.014, 9.66], [-0.029, 5.352, 9.708], [-6.159, -0.008, 9.712], [-7.751, -0.867, 10.126], [-3.13, 1.804, 10.163], [-6.202, 1.777, 10.261], [-1.624, 4.443, 10.291], [-4.589, -0.942, 10.317], [-0.023, 0.237, 11.857], [-2.844, 3.064, 12.152], [-4.212, -0.858, 13.002], [-6.522, 1.507, 13.02], [-4.084, 1.515, 13.033], [-1.425, 1.604, 13.08], [-6.601, -1.023, 13.071], [-1.386, 4.36, 13.119], [-5.287, 2.957, 14.49], [-0.098, 2.957, 14.52], [-2.728, 0.267, 14.534], [-6.583, 1.625, 15.839], [-4.002, 1.628, 15.844], [-4.005, -1.09, 15.854], [-1.414, 4.299, 15.835], [-1.414, 1.616, 15.835], [-6.586, -1.089, 15.84], [-0.121, 0.266, 17.213], [-5.304, 0.273, 17.216], [-2.698, 2.955, 17.225], [-6.595, -1.074, 18.587], [-4.002, -1.068, 18.555], [-4.002, 1.613, 18.574], [-1.405, 1.607, 18.575], [-1.404, 4.294, 18.581], [-6.595, 1.606, 18.585], [-0.122, 2.943, 19.948], [-5.295, 2.973, 19.912], [-2.704, 0.262, 19.906]]}, "structure_relaxed_in_r2scan": {"lattice_angstrom": [[0.0, 5.38, 0.0], [-7.765, -2.69, 0.0], [2.74, 1.526, 36.064]], "species": ["Si", "Si", "Si", "Si", "Si", "Si", "Ni", "Ni", "Ni", "Si", "Si", "Si", "Si", "Si", "N", "N", "N", "N", "N", "Al", "Al", "Al", "Al", "Al", "N", "N", "N", "N", "N", "Al", "Al", "Al", "Al", "Al", "N", "N", "N", "N", "N", "Al", "Al", "Al", "Al", "Al", "N", "N", "N", "N", "N", "Al", "Al", "Al", "Al", "Al", "N", "N", "N", "N", "N", "Al", "Al", "Al", "Al", "Al", "N", "N", "N", "N", "N", "Al", "Al", "Al", "Al", "Al", "N", "N", "N", "N", "N", "Al", "Al", "Al", "Al", "Al", "N", "N", "N", "N", "N", "Al", "Al", "Al", "Al", "Al", "N", "N", "N", "N", "N", "Al", "Al", "Al", "Al", "Al", "Ni", "Ni", "Si", "Si", "Si", "Si", "Si", "Si", "Ni", "Ni", "Ni", "Si", "Si", "Si", "Si", "Si", "Si", "Ni", "Ni", "Ni", "Si", "Si", "Si", "Si", "Si", "Si", "Ni", "Ni", "Ni"], "cartesian_positions_angstrom": [[-6.755, 2.769, -14.743], [-6.734, 0.115, -14.757], [-4.218, 2.739, -14.698], [-1.573, 2.81, -14.704], [-4.179, 0.073, -14.698], [-1.575, 0.053, -14.62], [-0.225, 1.521, -13.377], [-2.944, 4.035, -13.328], [-5.512, 1.372, -13.201], [-1.902, 2.387, -12.12], [-7.134, 2.692, -12.116], [-3.421, 0.439, -12.077], [-6.145, -0.401, -12.02], [-4.584, 3.042, -12.022], [-7.708, 2.647, -10.326], [-1.571, 2.668, -10.286], [-3.166, 0.048, -10.235], [-6.248, -0.041, -10.204], [-4.619, 2.726, -10.18], [-1.566, 4.483, -9.788], [-0.033, 1.763, -9.687], [-6.18, 1.764, -9.664], [-3.1, 1.812, -9.61], [-4.668, -0.881, -9.602], [-1.554, 4.484, -7.837], [-0.015, 1.781, -7.782], [-6.209, 1.785, -7.768], [-3.105, 1.798, -7.73], [-4.663, -0.892, -7.723], [-0.01, 5.37, -7.191], [-1.551, 2.702, -7.18], [-3.093, -0.003, -7.171], [-6.227, -0.007, -7.165], [-4.664, 2.688, -7.152], [-6.219, -0.002, -5.27], [-3.1, -0.003, -5.273], [-4.664, 2.686, -5.262], [-0.005, -0.003, -5.286], [-1.551, 2.696, -5.28], [-0.004, 1.79, -4.68], [-4.659, -0.896, -4.68], [-6.218, 1.791, -4.677], [-1.552, 4.483, -4.674], [-3.104, 1.793, -4.681], [0.0, 1.793, -2.781], [-4.659, -0.897, -2.781], [-6.212, 1.793, -2.781], [-1.553, 4.483, -2.781], [-3.106, 1.793, -2.781], [-6.212, 0.0, -2.193], [-3.106, 0.0, -2.193], [-4.659, 2.69, -2.193], [0.0, 0.0, -2.193], [-1.553, 2.69, -2.193], [-6.212, 0.0, -0.294], [-3.106, 0.0, -0.294], [-4.659, 2.69, -0.294], [0.0, 0.0, -0.294], [-1.553, 2.69, -0.294], [0.0, 1.793, 0.294], [-4.659, -0.897, 0.294], [-6.212, 1.793, 0.294], [-1.553, 4.483, 0.294], [-3.106, 1.793, 0.294], [0.0, 1.793, 2.193], [-4.659, -0.897, 2.193], [-6.212, 1.793, 2.193], [-1.553, 4.483, 2.193], [-3.106, 1.793, 2.193], [-6.212, 0.0, 2.781], [-3.106, 0.0, 2.781], [-4.659, 2.69, 2.781], [0.0, 0.0, 2.781], [-1.553, 2.69, 2.781], [-6.21, 0.001, 4.676], [-3.106, 0.002, 4.673], [-4.66, 2.691, 4.679], [0.001, 0.003, 4.676], [-1.55, 2.689, 4.683], [0.008, 1.793, 5.278], [-4.657, -0.894, 5.272], [-6.215, 1.792, 5.274], [-1.553, 4.488, 5.267], [-3.108, 1.793, 5.272], [-1.555, 4.492, 7.159], [-4.652, -0.892, 7.166], [-3.11, 1.796, 7.169], [-6.221, 1.79, 7.172], [-7.748, -0.898, 7.185], [-1.55, 2.698, 7.736], [-4.671, 2.696, 7.756], [-3.104, 0.002, 7.774], [-0.008, 5.372, 7.773], [-6.188, 0.004, 7.786], [-1.531, 2.688, 9.621], [-4.688, 2.684, 9.641], [-3.106, 0.004, 9.674], [-0.028, 5.357, 9.68], [-6.161, 0.002, 9.704], [-7.743, -0.866, 10.208], [-3.118, 1.794, 10.235], [-6.204, 1.792, 10.307], [-1.609, 4.441, 10.336], [-4.604, -0.943, 10.362], [-0.007, 0.233, 11.907], [-2.815, 3.024, 12.202], [-4.2, -0.886, 13.002], [-6.514, 1.482, 13.035], [-4.097, 1.496, 13.028], [-1.394, 1.577, 13.129], [-6.584, -0.988, 13.043], [-1.37, 4.356, 13.144], [-5.298, 2.964, 14.465], [-0.102, 2.95, 14.531], [-2.756, 0.258, 14.511], [-6.588, 1.628, 15.852], [-4.012, 1.632, 15.86], [-4.018, -1.095, 15.876], [-1.429, 4.291, 15.855], [-1.432, 1.611, 15.854], [-6.591, -1.093, 15.863], [-0.124, 0.259, 17.22], [-5.315, 0.282, 17.232], [-2.709, 2.954, 17.248], [-6.608, -1.066, 18.62], [-4.015, -1.067, 18.582], [-4.013, 1.613, 18.605], [-1.411, 1.599, 18.604], [-1.41, 4.294, 18.609], [-6.611, 1.605, 18.622], [-0.13, 2.94, 20.002], [-5.307, 2.98, 19.94], [-2.716, 0.256, 19.929]]}}], "notes_on_the_results": {"notes": ["the search could add or remove atoms at the chemical potentials given, as if from a reservoir, and the interface energy includes what that gained; had the two crystals been their only source, with pure elements left over, the same cells would give 1.94 J/m², or less if those elements reacted in turn"]}, "run_times": ["structure search with the learned potential PET-MAD, 2 runs (117 to 133 atoms): 731 to 851 s each on 16 vCPUs (AMD EPYC).", "r²SCAN relaxation in our DFT code (133 atoms): 231 s on 16 vCPUs (Intel Xeon).", "r²SCAN single point in our DFT code (133 atoms): 571 s on 16 vCPUs (Intel Xeon)."]}